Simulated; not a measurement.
{"formula": "Ba3SrCo4O12", "space_group": "Pm", "property": "magnetic ground state among collinear orders", "method": {"name": "r²SCAN+U (U = 2.3 eV on Co)", "program": "dft", "known_error": "On oxides and halides with a U in our tests, it told rightly whether a magnet has a net moment or is an antiferromagnet in 158 of 184, missed measured ordered moments by 0.3 μB on average, and gave an order to 10 of 11 that really have none. Its competing phases and elements may have used any of our builds. Put on one zero, their energies agreed within 0.13 meV per atom in nine of ten, but about one magnetic run in fifty ended in another state."}, "notes": ["The moments are spins alone, and a site's is that within a sphere whose radius is about 0.4 of its atom's shortest bond.", "A label such as Co1 counts that element's sites, in the structure's order.", "In our tests on oxides, the gap in r²SCAN with a U missed measured ones by 0.5 eV on average, and was about as often too wide as too narrow."], "caution": "Some of these results are doubtful; see the notes after them.", "values": {"magnetic_order": "antiferromagnetic", "kind_of_order_is_decided_in_this_method": false, "net_moment_μB_per_formula_unit": 0.0, "site_moments_μB": {"Co1": [0.98, -0.98], "Co2": [0.97, -0.97], "Co3": [0.98, -0.98], "Co4": [0.98, -0.98], "O1": [0.04, -0.04], "O2": [0.03, -0.03], "O3": [0.04, -0.04], "O4": [0.04, -0.04]}, "list_of_orders": [{"order": "the ground state's order (spins opposed in none of the Co1–Co2 pairs at 2.39 Å, half of the Co2–Co4 pairs at 5.57 Å and half of the Co1–Co3 pairs at 5.67 Å)", "energy_meV_per_magnetic_atom": -0.4}, {"order": "spins opposed in none of the Co1–Co2 pairs at 2.39 Å, all of the Co2–Co4 pairs at 5.57 Å and all of the Co1–Co3 pairs at 5.67 Å", "energy_meV_per_magnetic_atom": -0.1}, {"order": "spins opposed in none of the Co1–Co2 pairs at 2.39 Å, none of the Co2–Co4 pairs at 5.57 Å and all of the Co1–Co3 pairs at 5.67 Å", "energy_meV_per_magnetic_atom": -0.1}, {"order": "parallel spins", "energy_meV_per_magnetic_atom": 0}, {"order": "spins opposed in all of the Co1–Co2 pairs at 2.39 Å, half of the Co2–Co4 pairs at 5.57 Å and half of the Co1–Co3 pairs at 5.67 Å", "energy_meV_per_magnetic_atom": 16.7}]}, "structure": {"cell": {"a": 4.779, "b": 5.621, "c": 9.696, "beta": 91.48}, "sites": [["Ba", "1a", 0, 0, 0], ["Ba", "1a", 0.497, 0, 0.6678], ["Ba", "1b", 0.5079, 0.5, 0.1692], ["Sr", "1b", 0.9925, 0.5, 0.5022], ["Co", "1a", 0.3073, 0, 0.337], ["Co", "1a", 0.8069, 0, 0.3377], ["Co", "1b", 0.2048, 0.5, 0.8302], ["Co", "1b", 0.7043, 0.5, 0.8294], ["O", "1a", 0.0651, 0, 0.4866], ["O", "1a", 0.5493, 0, 0.1862], ["O", "1b", 0.4415, 0.5, 0.6792], ["O", "1b", 0.9601, 0.5, 0.9801], ["O", "2c", 0.0536, 0.2238, 0.265], ["O", "2c", 0.4584, 0.2794, 0.9057], ["O", "2c", 0.5647, 0.2225, 0.4114], ["O", "2c", 0.9507, 0.2811, 0.7533]], "relaxed_in": "r²SCAN+U (U = 2.3 eV on Co)", "starting_structure": "a calculated one from the Alexandria database"}, "ground_state": {"method": "r²SCAN+U", "program": "dft", "energy_above_hull_meV_per_atom": 9}, "notes_on_the_results": {"notes": ["By their coarse meshes of k-points, the list's energies can be several meV off.", "The magnetic order is undecided, since the lowest states are too close to rank with confidence. One of them has a net moment of 4.0 μB per formula unit, and the values are for another. Spins are parallel out to 4.78 Å, and opposed in half of the Co2–Co4 pairs at 5.57 Å and in half of the Co1–Co3 pairs at 5.58 Å. The spins form (010) layers 2.8 Å apart, two up and two down.", "This is the lowest state found from 44 collinear starts. The list's distances and energies, per Co, are from rougher runs with fewer k-points, on the structure relaxed from parallel spins. With the full k-points, and relaxed only where that promised a gain, this state lies 0.4 meV per Co below parallel spins. Relaxing this order promised next to no gain, so its structure is the one to which the parallel start relaxed. The gap depends on the order: in r²SCAN+U and on the same k-points, another state, with a net moment of 4.0 μB per formula unit, has a gap that is 0.10 eV narrower. The list leaves out further states, from 0.0 up.", "The electrons with a U may settle in several states, and this is the lowest that a search found in this cell."]}}